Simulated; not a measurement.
{"molecule": "CoCp(CO)(N2)", "what": "The cross section and rate for the ionisation of carbonyl(cyclopentadienyl)(dinitrogen)cobalt by electrons, with its polarisability, in the gas", "formula": "C6H5CoN2O", "ligands": {"Cp": "cyclopentadienyl", "CO": "carbonyl", "N2": "dinitrogen"}, "about": "Each species is calculated as one molecule in vacuum, in its lowest form found. Molecules are chosen to fill series, and some have never been made.", "series": ["The ions of MCp(CO)(N2), in the gas", "The ions of CoCp(CO)L (L neutral), in the gas"], "method": {"structure": "The lowest form found of the neutral, a singlet, from starts that the learned potential OrbMol-v2 proposed. It was relaxed in ωB97X-D3(BJ), in PySCF.", "cross_section": "The binary-encounter-Bethe (BEB) model of Kim and Rudd (Phys. Rev. A 50, 3954), a formula with no fitted constant, on the binding and kinetic energies of Hartree–Fock orbitals from PySCF 2.15.1. Those are in def2-TZVP. The level with the largest share (63%) of the orbital that ωB97X-D3(BJ)'s ion lacks is moved to ωB97M-V's vertical ionisation energy, as is any that lies above that, and the others keep Hartree–Fock's energies, which are often too deep. The rates depend strongly on those levels, so they're rougher than the peak. It's the total over all the ions that a collision gives, but leaves out excitation followed by autoionisation. Orbitals of like energies are listed together. Atoms beyond Ne have that basis uncontracted, and SBKJC core potentials, after Huo and Kim (Chem. Phys. Lett. 319, 576). Ionisation from those cores is left out.", "on_G₀W₀'s_levels": "The same sum, on ωB97X-D3(BJ)'s orbitals in that basis, with their binding energies from PySCF's G₀W₀ (density-fitted, by analytic continuation), and with no level moved. Each estimates a band of the photoelectron spectrum, without spin–orbit coupling, though beyond about 20 eV a real band often breaks up into satellites. Levels that DFT puts deeper than 40 eV only keep DFT's energies, and are marked so. A level's make-up is Löwdin's, in the free atoms' orbitals.", "dipole_and_polarisability": "ωB97M-V without its VV10 term, in PySCF, with all electrons in x2c-TZVPPall and diffuse functions. The polarisability is the electronic part alone, from the dipole in small static fields."}, "checks_against_measurements": ["On 1 measured peak cross section of a transition metal's compound, BEB on Hartree–Fock's levels is off by 0.30 Å² (2.0%), but that is too few to judge. BEB on G₀W₀'s levels is off by 9.7%.", "The rates, and the cross sections away from the peak, aren't checked.", "On 23 measured first photoelectron bands of transition metals' compounds (mostly closed shells), G₀W₀ is off by a mean of 0.25 eV (2.6%) and at most 0.7 eV, which passes the limit of 5% that was set beforehand. Their deeper levels aren't checked.", "On 16 measured polarisabilities (of hydrides, halides, three metallocenes and OsO4), ωB97M-V is off by a mean of 0.31 Å³ (3.6%), which passes the limit of 6% that was set beforehand, as do its trends. It had no case like this one, so this counts as unchecked."], "doubts": ["Some of these results are doubtful; see the notes after them."], "vertical_ionisation_energy_eV": {"ωB97M-V": 6.85, "PBE0-D3(BJ)": 6.93, "r²SCAN-D4": 7.14, "B2GP-PLYP-D3(BJ)": 7.89}, "Hartree–Fock_orbitals_[binding_eV,kinetic_eV,electrons]": [[7.7, 62.2, 2, "moved to the ionisation energy"], [9.2, 37.2, 2], [10.9, 181.1, 2], [11.2, 146.9, 2], [12.0, 171.6, 2], [13.3, 155.2, 2], [14.2, 41.3, 4], [14.4, 55.7, 2], [14.8, 36.6, 2], [15.4, 40.6, 2], [17.1, 54.5, 4], [17.4, 56.9, 2], [18.0, 47.9, 4], [18.9, 56.1, 2], [19.4, 33.7, 2], [20.1, 37.0, 4], [21.7, 69.5, 2], [23.5, 61.4, 2], [26.1, 41.6, 4], [31.9, 38.5, 2], [40.7, 77.4, 2], [40.9, 69.4, 2], [79.2, 114.4, 6], [122.3, 60.4, 2], [306.2, 435.9, 12], [427.7, 602.0, 4], [561.8, 794.4, 2]], "BEB_cross_section_Å²": {"8 eV": 0.23, "10 eV": 0.75, "12 eV": 1.45, "15 eV": 2.67, "20 eV": 5.59, "30 eV": 11.1, "50 eV": 16.5, "70 eV": 18.2, "100 eV": 18.5, "200 eV": 15.7, "500 eV": 9.88, "1000 eV": 6.18}, "its_peak": {"eV": 89, "Å²": 18.5}, "BEB_rate_coefficient_for_Maxwellian_electrons_m³_per_s": {"kT = 2 eV": {"value": 8.9e-16, "with_the_methods'_highest_and_lowest_ionisation_energies": [5.7e-16, 8.9e-16]}, "kT = 3 eV": {"value": 4.7e-15, "with_the_methods'_highest_and_lowest_ionisation_energies": [3.6e-15, 4.7e-15]}, "kT = 5 eV": {"value": 2.4e-14, "with_the_methods'_highest_and_lowest_ionisation_energies": [2.1e-14, 2.4e-14]}, "kT = 10 eV": {"value": 1.2e-13, "with_the_methods'_highest_and_lowest_ionisation_energies": [1.1e-13, 1.2e-13]}}, "on_G₀W₀'s_levels": {"G₀W₀_levels_[binding_eV,kinetic_eV,electrons,make-up]": [[7.0, 104.9, 2, "48% C 2p, 37% Co 3d"], [7.3, 182.2, 2, "86% Co 3d"], [7.9, 181.6, 2, "87% Co 3d"], [9.1, 171.6, 2, "78% Co 3d"], [9.6, 62.6, 2, "74% C 2p, 20% Co 3d"], [9.6, 95.7, 2, "55% C 2p, 40% Co 3d"], [13.3, 38.3, 6, "76% C 2p"], [13.8, 36.4, 2, "72% C 2p"], [14.3, 38.5, 2, "67% C 2p, 26% H 1s"], [15.2, 58.1, 4, "51% O 2p, 26% C 2p"], [15.3, 57.0, 2, "39% O 2p, 28% C 2p"], [15.8, 54.6, 2, "42% N 2p, 23% N 2s"], [16.3, 48.4, 4, "88% N 2p"], [17.8, 29.3, 2, "54% C 2p, 28% H 1s"], [18.2, 38.9, 4, "45% C 2p, 24% C 2s"], [18.5, 67.3, 2, "40% O 2p, 22% C 2s"], [19.9, 61.7, 2, "41% N 2s, 41% N 2p"], [22.8, 42.9, 4, "56% C 2s, 30% C 2p"], [27.3, 39.1, 2, "62% C 2s, 25% C 2p"], [34.2, 78.5, 2, "57% O 2s"], [34.4, 70.6, 2, "68% N 2s, 28% N 2p"], [67.1, 114.3, 2, "100% Co 3p", "DFT's"], [68.7, 114.2, 4, "99% Co 3p", "DFT's"], [106.2, 60.2, 2, "96% Co 3s", "DFT's"], [280.5, 435.4, 12, "99% C 1s", "DFT's"], [395.3, 601.2, 4, "100% N 1s", "DFT's"], [524.8, 793.7, 2, "100% O 1s", "DFT's"]], "BEB_cross_section_Å²": {"8 eV": 0.182, "10 eV": 0.806, "12 eV": 1.7, "15 eV": 3.3, "20 eV": 7.23, "30 eV": 13.8, "50 eV": 19.8, "70 eV": 21.6, "100 eV": 21.8, "200 eV": 18.6, "500 eV": 11.6, "1000 eV": 7.28}, "its_peak": {"eV": 87, "Å²": 22.0}, "BEB_rate_coefficient_for_Maxwellian_electrons_m³_per_s": {"kT = 2 eV": 9.9e-16, "kT = 3 eV": 5.6e-15, "kT = 5 eV": 3e-14, "kT = 10 eV": 1.4e-13}, "agreement": "Its first level, at 6.95 eV, is 1% above ωB97M-V's vertical ionisation energy. Its peak is 18% above that on Hartree–Fock's levels, and its rate at kT = 3 eV is 19% above theirs."}, "in_ωB97M-V": {"dipole_moment_D": 1.45, "mean_polarisability_Å³": 16.4}, "atoms_in_ωB97X-D3(BJ)_Å": "Co 0.000 0.000 0.000; C 1.357 -1.433 0.513; C 1.328 -0.470 1.577; C 0.003 -0.432 2.057; C -0.773 -1.423 1.344; C 0.072 -2.071 0.421; H 2.234 -1.692 -0.081; H 2.160 0.149 1.908; H -0.381 0.229 2.835; H -1.832 -1.627 1.500; H -0.203 -2.866 -0.270; C 0.762 0.461 -1.512; O 1.297 0.727 -2.490; N -1.370 1.188 -0.115; N -2.210 1.894 -0.154", "notes_on_the_results": {"doubts": ["The double hybrid lies 0.75 eV outside the other functionals' range for the vertical ionisation energy. Either side may be wrong, as where one determinant describes a species badly.", "The triplet of CoCp(CO)(N2) lies too close to its singlet to be sure of its spin.", "In B2GP-PLYP-D3(BJ), CoCp(CO)(N2)⁺ at the neutral's structure slid away from the electronic state that it started in."]}, "run_times": ["ωB97X-D3(BJ) relaxations of a neutral species, with its vibrations, and its single points in four functionals and with spin–orbit coupling, and its ions at that structure, its Hartree–Fock orbitals and its dipole in small fields, in PySCF (15 atoms): 2,075 s on 8 vCPUs (Intel Xeon).", "ωB97X-D3(BJ) single points of a neutral and its cation, with the neutral's Hartree–Fock orbitals and G0W0 levels, in PySCF (15 atoms): 493 s on 8 vCPUs (AMD EPYC)."]}